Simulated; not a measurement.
{"step": "Mo(PhEt)2* → Mo(cyclo[C(CHCH3)CHCHCHCHCH])(PhEt)* + H*", "covered_by": "O*, 13 in the cell, or 7.8 a nm²", "abbreviations": {"PhEt": "ethylbenzene, C8H10"}, "face": "Mo(321)", "about": "Part of a network of reactions for the thermal atomic layer deposition of Mo on itself. The slab was cut from the crystal at rev-vdW-DF2's lattice (a = 3.149 Å), and is 8.2 Å thick, with its lowest 45% of atoms held. It has narrow (110) terraces, between close-packed steps. In rev-vdW-DF2's tests of this slab with Cl, CO and an adatom, a finer k-mesh than the energies' moved an energy of adsorption by up to 0.02 eV (0.9%), a wider cell (where the site was the same) by 0.010 eV (0.5%), and more held layers by 0.007 eV (0.4%), where the percentages are of those energies' mean size.", "method": "Plane-wave PAW DFT in our DFT code. rev-vdW-DF2 made the structures and vibrations, from starts that learned potentials proposed, and r²SCAN+rVV10, optB88-vdW and RPBE are single points on those structures. optB88-vdW is close kin to rev-vdW-DF2, so their agreement shows little. RPBE has no dispersion, so it binds large fragments too weakly, to the slab and to each other. A star marks what is adsorbed. Energies are electronic, with no zero-point energy unless they say so. PET-MAD ran with D3 dispersion. The slab is Mo99, with its lowest 45 atoms held, in a cell of 1.67 nm² by 27.5 Å, with a dipole correction. Its k-mesh is 2×2 shifted for structures and 2×2 shifted for energies, which are extrapolated from a Gaussian smearing of 0.2 eV. Each energy had a search for lower electronic states. rev-vdW-DF2's also tested for a magnet, and the other methods have spin only where it found one. In a bond or a structure the slab's atoms are marked (s) and the layer's (l), and z is from the slab's highest atom under the layer alone. Atoms count as bonded within 1.22 times the sum of their covalent radii plus 0.1 Å, and hollows of different stacking aren't told apart. Wavenumbers are with the slab held still, so by the reduced mass the stretch of a bond to one of its atoms is too low, by up to about half where that atom is much the lighter. The layer is held still too, so the stretch of a heavy atom's bond to one of its light atoms can be several times too low. The layer's copies are spectators, and whatever the equation names is added to them. Every structure has that same count, which stay whole on the slab but are arranged anew, and its energy is taken against the layer alone, as its own search arranged it, which needn't be the lowest way. What is added can squeeze the spectators into the rest of a small cell, which can cost more than on a wide face at this coverage. Only a metal atom that is added, bare or in a complex, may bond to spectators, and not if one of its ligands is their like. Any other bond to one counts as another species, and so as another step. Whether such a layer would form, or last at a process's temperature, isn't tested here. Each reactant and product is at its lowest found, in a cell of its own with the whole layer. But Mo(PhEt)2* was sought by landing the free molecule, so a lower form may lie behind a barrier. A path may pass through such a form, and the values still count from the given one.", "the_layer_alone_in_rev-vdW-DF2": {"copies_by_their_bonds": {"O to 3 Mo": 13}}, "search": "The learned potential PET-MAD began 18 scans and 40 guesses with the bonds half made, tried tops in 64 further arrangements of the spectators, and refined the lowest. Another search began from a low pose of Mo(PhEt)2* that DFT had relaxed. DFT tried only the lowest few paths, and a lower one may exist. Moves between sites, of the spectators too, are taken to be faster than the step.", "known_errors": ["Against 15 barriers of small molecules on Ru, Rh, Ir and NiAl, derived from measurements (three are those of functionals that match molecular beams, one of them RPBE), the mean absolute error was 0.41 eV (46% of the mean size) in rev-vdW-DF2, 0.50 (55%) in r²SCAN+rVV10, 0.35 (39%) in optB88-vdW and 0.16 (18%) in RPBE. On average rev-vdW-DF2 put the 7 from the gas 0.56 eV (77%) too low, the 5 splittings on the surface 0.29 eV (31%) too low and the 3 recombinations 0.28 eV (22%) too high. In rev-vdW-DF2, 29 differences between them of over 0.2 eV (0.87 on average) were 58% off, and 86% had the right sign. So rev-vdW-DF2 missed our pass mark (0.2 eV and 25%, with differences under 50% off and 85% right in sign). RPBE met it. Trends between faces are barely tested. No measured case had a halogen, a precursor or a large ligand, or was on Mo or a silicide.", "In all 26 whole reactions that were checked against tabulated enthalpies (of metal halides, carbonyls and RuO₄), all four methods put the way from the gaseous precursor to the film too far uphill, by a mean 1.6 to 1.9 eV a molecule (47% to 57% of the mean size). Their spread doesn't show this error, and how it's shared among the steps is unknown.", "That check is of clean faces. Among spectators only two values were checked, water's binding among O on Ru and CO's barrier to burning among O on Rh (with 0.44 of a layer, against the measured 0.5), and the mean absolute error was 0.18 eV (20% of the mean size) in rev-vdW-DF2, 0.33 (37%) in r²SCAN+rVV10, 0.18 (21%) in optB88-vdW and 0.27 (30%) in RPBE. These are too few for a pass.", "A lower arrangement may exist. A fragment that is no step's reactant has seldom had such a start.", "Of 161 random states and tops on covered faces, a search twice as long from another seed found one lower by over 0.1 eV for 29 (18%), by 1.12 eV at most, and only a higher one for 25. It found one for 1 of the 2 that had none.", "In 14 random cases with no spin in the narrower cells, VASP's r²SCAN+rVV10 gave the saddles' heights over their two ends within 0.008 eV of this program's on average (1.0% of their mean size), and 0.04 eV at worst."], "outcome": "The top is a saddle that was converged on DFT's forces, with a negative curvature along its mode. DFT relaxations from its two sides gave the structures before and after it. Those could stop at 0.05 eV/Å, so either may be a shelf and no true minimum.", "top_above_the_reactants_eV": {"covered": {"rev-vdW-DF2": 0.54, "r²SCAN+rVV10": 0.54, "optB88-vdW": 0.59, "RPBE": 0.81, "range": "0.27 eV, 44% of their mean size (0.05 eV without RPBE)"}, "clean": {"rev-vdW-DF2": 0.42, "r²SCAN+rVV10": 0.43, "optB88-vdW": 0.51, "RPBE": 0.77}}, "top_above_the_free_molecule_eV": {"covered": {"rev-vdW-DF2": -1.94, "r²SCAN+rVV10": -2.52, "optB88-vdW": -1.82, "RPBE": 1.49, "range": "4.01 eV, 206% of their mean size (0.70 eV without RPBE)", "signs": "differ, but only by RPBE's"}, "clean": {"rev-vdW-DF2": -5.33, "r²SCAN+rVV10": -5.95, "optB88-vdW": -5.02, "RPBE": -2.12}}, "rise_of_the_top_from_the_clean_face_eV": {"rev-vdW-DF2": 3.39, "r²SCAN+rVV10": 3.43, "optB88-vdW": 3.21, "RPBE": 3.61, "range": "0.40 eV, 12% of their mean size (0.22 eV without RPBE)", "signs": "agree"}, "entrance": "PET-MAD pressed the molecule through the layer onto the slab and lifted it off in several ways, and DFT relaxed only the highest point of the lowest one or two, with the height of its centre held and springs that keep its bonds from stretching far, which can raise it. A point whose layer then moved by over 0.8 Å is passed over, so the easiest way in may be lower. It lay 2.9 Å from the slab, and at -0.56 eV against the free molecule in rev-vdW-DF2. So no clear barrier over the gas was seen, but the potential may hide one further in.", "rates": {"about": "By transition-state theory, at kT/h over the highest in free energy of the top and the two sides, with no tunnelling, diffusion or count of equivalent paths. Where two fragments meet, a constant is per site, and is to be multiplied by both coverages. The adsorbate's atoms vibrate harmonically on a rigid slab, with imaginary modes and those under 50 cm⁻¹ raised to that, which understates the entropy of what is loosely bound. They leave out the layer's own vibrations and the entropy of its arrangements. The products apart have no energy here, so no rise to them is counted.", "°C": [200, 300, 400], "forward": {"rev-vdW-DF2_zero_point_change_to_the_top_eV": -0.13, "rev-vdW-DF2_prefactor_over_the_top_at_300_°C_per_s": "1.8e+12", "log10_rate_constant_per_s": {"rev-vdW-DF2": [7.9, 8.7, 9.2], "r²SCAN+rVV10": [7.9, 8.7, 9.2], "optB88-vdW": [7.3, 8.2, 8.9], "RPBE": [5.0, 6.3, 7.2], "range": [2.9, 2.4, 2.0], "range_without_RPBE": [0.6, 0.5, 0.3]}}, "from_the_gas": {"about": "Of an ideal gas that is trapped at every collision, and then either leaves or takes this step, on 15 sites a nm². It assumes a free way to where the path begins, which may be a ready hole in the layer, so the real chance may be orders of magnitude lower.", "collisions_per_site_and_s_at_10_Pa": [4600.0, 4200.0, 3900.0], "log10_chance_per_collision_if_the_way_in_is_free": {"rev-vdW-DF2": [0.0, 0.0, 0.0], "r²SCAN+rVV10": [0.0, 0.0, 0.0], "optB88-vdW": [0.0, 0.0, 0.0], "RPBE": [-20.8, -18.2, -16.3], "range": [20.8, 18.2, 16.3], "range_without_RPBE": [0.0, 0.0, 0.0]}}}, "in_rev-vdW-DF2": {"apart": {"Mo(PhEt)2*": "Mo to 6 Mo; C to 1 Mo (×4); C to 2 Mo (×2)"}, "along_the_path": {"before": {"eV_against_the_top_on_the_structures_mesh": -0.5, "parting_C6–H7_Å": 1.11, "bonded": "Mo to 6 Mo; C to 1 Mo (×4); C to 2 Mo (×2)"}, "top": {"eV_against_the_top_on_the_structures_mesh": 0.0, "parting_C6–H7_Å": 1.61, "bonded": "Mo to 6 Mo; C to 1 Mo (×6); H to 1 Mo; C to 2 Mo"}, "after": {"eV_against_the_top_on_the_structures_mesh": -0.28, "parting_C6–H7_Å": 2.43, "bonded": "Mo to 6 Mo; C to 1 Mo (×5); H to 2 Mo; C to 3 Mo; C to 2 Mo"}}, "at_the_top": {"bonds_to_the_slab_Å": {"Mo1–Mo(s)": [2.7, 2.8, 2.81, 3.1, 3.16, 3.29], "C6–Mo(s)": [2.47], "H7–Mo(s)": [1.82], "C9–Mo(s)": [2.21], "C10–Mo(s)": [2.58], "C12–Mo(s)": [2.38], "C14–Mo(s)": [2.4], "C16–Mo(s)": [2.16], "C18–Mo(s)": [2.42, 2.48]}, "own_bonds_Å": {"C2–C6": 1.5, "C6–C9": 1.44, "C9–C10": 1.44, "C10–C12": 1.44, "C12–C14": 1.42, "Mo1–C16": 2.52, "C14–C16": 1.47, "Mo1–H17": 2.06, "C9–C18": 1.46, "C16–C18": 1.47, "C20–C24": 1.54, "Mo1–C27": 2.59, "C24–C27": 1.5, "Mo1–C28": 2.43, "C27–C28": 1.43, "Mo1–C30": 2.46, "C28–C30": 1.42, "Mo1–C32": 2.41, "C30–C32": 1.41, "Mo1–C34": 2.35, "C32–C34": 1.43, "Mo1–C36": 2.52, "C27–C36": 1.4, "C34–C36": 1.42}, "bader_charge_e": -0.7, "bader_charges_e": {"Mo1": 0.51, "C2": 0.04, "C6": -0.06, "C9": -0.15, "C10": -0.16, "C12": -0.13, "C14": -0.2, "C16": -0.3, "C18": -0.23, "C20": 0.03, "C24": 0.04, "C27": -0.06, "C28": -0.13, "C30": -0.1, "C32": -0.14, "C34": -0.13, "C36": -0.09}, "work_function_eV": {"the_layer_alone": 4.84, "with_it": 3.91}, "wavenumbers_cm-1": "850i 43 53 71 88 105 115 122 125 134 147 156 170 183 199 214 237 250 252 264 284 313 324 351 358 393 422 472 484 516 524 536 552 583 634 637 684 709 740 746 777 785 795 804 829 840 877 892 898 911 925 942 951 973 978 987 990 1005 1012 1039 1070 1077 1083 1105 1116 1124 1133 1185 1204 1239 1242 1248 1292 1306 1309 1332 1361 1361 1367 1373 1383 1403 1416 1432 1432 1439 1447 1451 1456 1469 1514 1627 2692 2931 2938 2942 2959 2976 2984 2998 3001 3015 3020 3043 3052 3062 3070 3090 3092 3094 3105", "to_the_nearest_spectators_Å": ["H25–O(l) 2.04", "H33–O(l) 2.17", "H4–O(l) 2.32"], "structure_Å": "Mo1 0.00 0.00 0.98; C2 -5.88 3.44 3.09; H3 -5.86 3.32 4.19; H4 -6.76 2.92 2.70; H5 -6.00 4.51 2.87; C6 -4.59 2.92 2.52; H7 -4.15 3.77 1.22; H8 -3.71 3.41 2.96; C9 -4.34 1.55 2.14; C10 -5.31 0.51 1.94; H11 -6.27 0.59 2.47; C12 -4.89 -0.80 1.51; H13 -5.52 -1.66 1.73; C14 -3.55 -1.02 1.07; H15 -3.20 -2.06 1.05; C16 -2.50 -0.03 1.34; H17 -1.72 -0.52 1.99; C18 -2.97 1.32 1.67; H19 -2.23 2.00 2.08; C20 0.50 3.50 4.59; H21 0.76 2.84 5.42; H22 0.04 4.41 4.99; H23 1.44 3.80 4.09; C24 -0.46 2.82 3.60; H25 -0.69 3.53 2.79; H26 -1.41 2.59 4.11; C27 0.13 1.55 3.05; C28 1.32 1.60 2.25; H29 1.73 2.56 1.95; C30 2.12 0.44 2.15; H31 3.14 0.55 1.77; C32 1.63 -0.83 2.54; H33 2.27 -1.71 2.53; C34 0.33 -0.91 3.13; H35 -0.05 -1.87 3.46; C36 -0.34 0.30 3.46; H37 -1.27 0.25 4.02; Mo(s) -0.62 -0.86 -1.61; Mo(s) 1.78 0.51 -1.58; Mo(s) -2.52 0.80 -0.65; Mo(s) -0.23 2.15 -0.81; Mo(s) 1.82 -1.71 -0.04; Mo(s) -0.51 -3.08 -0.06; Mo(s) -4.58 2.39 0.11; Mo(s) -6.98 0.85 0.00; Mo(s) -4.91 -0.52 -0.85; O(l) -1.37 4.78 1.33; O(l) 3.59 -2.13 0.86; O(l) -6.62 2.75 0.38"}}, "notes": ["Mo(PhEt)2* is bound differently on the clean face (Mo to 6 Mo; C to 1 Mo (×4); C to 2 Mo (×5); H to 1 Mo), so the two faces' values are of unlike states.", "In RPBE the reactant lies above the free molecule at this structure, so barriers and rates from that state mean little there."], "doubts": ["Some of these results are doubtful; see the notes after them."], "notes_on_the_results": {"doubts": ["Mo(PhEt)2* has a pose 0.37 eV lower in rev-vdW-DF2 that counts as broken, though its Mo–C distance is only 2.87 Å, so its energy depends on where a bond is taken to end.", "Mo(PhEt)2* has a ring that lies on the surface, and holds its Mo by only one carbon, so it's well on the way to splitting.", "In rev-vdW-DF2 2 of 4 starts of Mo(PhEt)2* didn't stay as they were. The lowest of those became Mo(PhEt)* + PhEt*, 0.37 eV below the given state, which may be short-lived.", "Mo(PhEt)2* on the clean face has a ring that lies on the slab, and holds its Mo by only one carbon, so it's well on the way to splitting."]}, "run_times": ["a search for a fragment's layers with the learned potential PET-MAD (139 atoms): 3,742 s on 16 vCPUs (AMD EPYC).", "anneals by molecular dynamics, and relaxations with a learned potential, and not DFT (112 atoms): 107 s on one shared H100.", "relaxations with a learned potential, and not DFT (112 atoms): 1 s on one shared H100.", "rev-vdW-DF2 relaxation of a slab in our DFT code, 4 runs (112 atoms): 113 to 196 s each on 16 vCPUs (AMD EPYC).", "rev-vdW-DF2 single point on a slab in our DFT code, with a search for lower electronic states, 4 runs (112 to 149 atoms): 52 to 1,350 s each on 16 vCPUs (AMD EPYC, Intel Xeon).", "a search for a fragment's poses with the learned potential PET-MAD (136 atoms): 2,212 s on 16 vCPUs (Intel Xeon).", "a search for a step's saddles with the learned potential PET-MAD, 3 runs (136 to 149 atoms): 1,703 to 2,782 s each on 16 vCPUs (AMD EPYC, Intel Xeon).", "a search for a fragment's poses among spectators with the learned potential PET-MAD (149 atoms): 2,863 s on 16 vCPUs (Intel Xeon).", "rev-vdW-DF2 search for a saddle and its ends in our DFT code, with the learned potential PET-MAD choosing the steps, 2 runs (149 atoms): 4,141 to 4,403 s each on 16 vCPUs (Intel Xeon).", "r²SCAN+rVV10 single point on a slab in our DFT code, with a search for lower electronic states, 2 runs (112 to 149 atoms): 361 to 417 s each on 16 vCPUs (AMD EPYC, Intel Xeon).", "optB88-vdW single point on a slab in our DFT code, with a search for lower electronic states, 2 runs (112 to 149 atoms): 109 to 164 s each on 16 vCPUs (Intel Xeon).", "RPBE single point on a slab in our DFT code, with a search for lower electronic states, 2 runs (112 to 149 atoms): 57 to 62 s each on 16 vCPUs (AMD EPYC).", "rev-vdW-DF2 force constants of an adsorbate by finite differences in our DFT code, 6 runs (149 atoms): 1,328 to 3,917 s each on 16 vCPUs (Intel Xeon).", "a run for force constants in our DFT code, with no result as it ran out of memory: 1,354 s on 16 vCPUs (AMD EPYC).", "rev-vdW-DF2 force constants of an adsorbate by finite differences in our DFT code (149 atoms): 711 s on 32 vCPUs (AMD EPYC)."]}